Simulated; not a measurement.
{"formula": "K3ScV2O8", "space_group": "P-3m1", "property": "lattice thermal conductivity", "of": {"temperature_K": 300}, "method": {"name": "harmonic phonons by finite displacements in r²SCAN", "program": "Our DFT code for the forces and phonopy 4.13 for the interpolation, with our own scripts for the force constants and sums", "known_error": "In our tests of r²SCAN, 11 of 136 crystals with a measured structure had an imaginary mode, and in 7 crystals whose lowest mode was at 20i to 73i cm⁻¹, VASP's lay within 9 cm⁻¹ of it."}, "notes": ["The remaining notes are on the crystal's structure and ground state.", "In a chromate or an alkali metal's vanadate, the gap in r²SCAN can be too wide, as four were by 15 to 23% in our tests."], "caution": "Some of these results are doubtful; see the notes after them.", "structure": {"cell": {"a": 5.755, "c": 7.422}, "sites": [["K", "1a", 0, 0, 0], ["K", "2d", "1/3", "2/3", 0.317], ["Sc", "1b", 0, 0, 0.5], ["V", "2d", "1/3", "2/3", 0.7502], ["O", "2d", "1/3", "2/3", 0.9718], ["O", "6i", 0.1704, 0.8296, 0.6681]], "relaxed_in": "r²SCAN", "starting_structure": "a measured one from the Crystallography Open Database"}, "values": {"conductivity_W_per_m_K": null}, "ground_state": {"method": "r²SCAN", "program": "our DFT code", "energy_above_hull_meV_per_atom": 0, "magnetic_order": "none"}, "notes_on_the_results": {"notes": ["No conductivity was calculated, since the Boltzmann equation needs every phonon to be real.", "There are imaginary modes at 1 of the 4 wavevectors that were calculated. The lowest calculated mode is 37i cm⁻¹ at A. It has 62% of its kinetic energy on O and 35% on K. K moves furthest. So the crystal would distort at 0 K, unless zero-point motion prevents it. Heat can make such a structure stable, which harmonic phonons can't show."]}, "run_times": {"this_property": ["Our DFT code, r²SCAN single point, 15 runs (14 atoms, 4×4×4 k-mesh): 8 to 25 s each on 4 vCPUs (AMD EPYC), summing to 5.0 min.", "Our DFT code, r²SCAN single point, 34 runs (28 atoms, 32 k-points): 12 to 32 s each on 16 vCPUs (AMD EPYC), summing to 8.9 min.", "Our DFT code, r²SCAN DFPT permittivity and Born charges with their ground state (14 atoms, 48 k-points, further k-points of its own for the field's response): 20 s on 16 vCPUs (AMD EPYC).", "phonopy, phonon spectrum and thermal properties from given force constants (14 atoms): 4 s on 4 vCPUs (AMD EPYC).", "phonopy, phonon density of states from given force constants (14 atoms): 3 s on 4 vCPUs (AMD EPYC).", "Together these used 2.8 vCPU-hours."]}}